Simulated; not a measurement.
{"formula": "CsInP2Se7", "space_group": "C2", "property": "electric field gradients and quadrupole couplings", "method": {"name": "r²SCAN+rVV10", "program": "dft", "known_error": "In our tests on 74 crystals, 83 quadrupole couplings of various elements lay typically 10% from the measured ones, and within 25% four times in five, though small ones can be far off."}, "notes": ["The gradients are for atoms at rest. Vzz is the tensor's principal value of largest size. A coupling is the size of eQVzz/h, for the isotope's tabulated quadrupole moment Q (Stone, IAEA, INDC(NDS)-0833, 2021). A site's number counts its element's sites in the structure's order.", "Spin–orbit coupling is left out, which can move the gradients at and beside In. In our tests it moved some heavy elements' by next to nothing, and Bi's in Bi₂Se₃ by over half.", "The remaining notes are on the crystal's structure and ground state.", "The gap in r²SCAN+rVV10 is typically 20 to 30% too narrow, by our tests."], "caution": "Some of these results are doubtful; see the notes after them.", "values": {"sites": {"Cs": {"Vzz_1e21_V_per_m2": 5.86, "asymmetry": 0.64, "isotope": "133Cs", "quadrupole_coupling_size_MHz": 0.486, "highest_NQR_line_MHz": 0.1}, "In": {"Vzz_1e21_V_per_m2": -2.3, "asymmetry": 0.95, "Vzz_axis": "at 49° to its shortest bond (to Se)", "isotope": "115In", "quadrupole_coupling_size_MHz": 42.9, "highest_NQR_line_MHz": 6.61}, "P": {"Vzz_1e21_V_per_m2": 2.59, "asymmetry": 0.13}, "Se1": {"Vzz_1e21_V_per_m2": -50.6, "asymmetry": 0.44}, "Se2": {"Vzz_1e21_V_per_m2": 45.0, "asymmetry": 0.53}, "Se3": {"Vzz_1e21_V_per_m2": 44.6, "asymmetry": 0.44}, "Se4": {"Vzz_1e21_V_per_m2": 46.3, "asymmetry": 0.48}}}, "structure": {"cell": {"a": 9.321, "b": 10.39, "c": 6.832, "beta": 98.56}, "sites": [["Cs", "2a", 0, 0, 0], ["In", "2b", 0, 0.5994, 0.5], ["P", "4c", 0.196, 0.2531, 0.5887], ["Se", "2b", 0, 0.1186, 0.5], ["Se", "4c", 0.1338, 0.4187, 0.7537], ["Se", "4c", 0.1639, 0.6334, 0.199], ["Se", "4c", 0.1991, 0.7835, 0.6723]], "relaxed_in": "r²SCAN+rVV10", "starting_structure": "a calculated one from the Open Quantum Materials Database"}, "ground_state": {"method": "r²SCAN+rVV10", "program": "dft", "energy_above_hull_meV_per_atom": 25, "magnetic_order": "none"}, "notes_on_the_results": {"notes": ["By Löwdin's projections, In's p orbital along the axis of Vzz holds 0.55 electrons, and the two across it 0.53 each on average. These counts move charge from anions to cations, so they compare only between sites with like neighbours, and to about 0.03 electron. In our tests an imbalance of under 0.2 electron followed the gradient poorly.", "Where the asymmetry is near 1, Vzz's sign and axis say little."]}, "run_times": {"this_property": ["r²SCAN+rVV10 single point with electric field gradients (11 atoms, 120 k-points): 22 s on 16 vCPUs (Intel Xeon).", "r²SCAN+rVV10 single point (11 atoms, 120 k-points): 26 s on 16 vCPUs (Intel Xeon).", "Together these used 13 vCPU-minutes."]}}